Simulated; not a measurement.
{"formula": "Mg2IrZn", "space_group": "Cmcm", "property": "electric field gradients and quadrupole couplings", "method": {"name": "r²SCAN", "program": "dft", "known_error": "These runs use's own PAW data, which differ from the ground state's."}, "notes": ["The gradients are for atoms at rest. Vzz is the tensor's principal value of largest size. A coupling is the size of eQVzz/h, for the isotope's tabulated quadrupole moment Q (Stone, IAEA, INDC(NDS)-0833, 2021).", "Spin–orbit coupling is left out, which can move the gradients at and beside Ir. In our tests it moved some heavy elements' by next to nothing, and Bi's in Bi₂Se₃ by over half."], "caution": "Some of these results are doubtful; see the notes after them.", "values": {"sites": {"Mg": {"Vzz_1e21_V_per_m2": 2.1, "asymmetry": 0.7, "isotope": "25Mg", "quadrupole_coupling_size_MHz": 10.1, "highest_NQR_line_MHz": 2.8}, "Ir": {"Vzz_1e21_V_per_m2": -9.55, "asymmetry": 0.68, "Vzz_axis": "along b", "isotope": "191Ir", "quadrupole_coupling_size_MHz": 189, "highest_NQR_line_MHz": 101}, "Zn": {"Vzz_1e21_V_per_m2": -15.8, "asymmetry": 0.08, "isotope": "67Zn", "quadrupole_coupling_size_MHz": 46.6, "highest_NQR_line_MHz": 14.0}}}, "structure": {"cell": {"a": 8.045, "b": 6.786, "c": 4.847}, "sites": [["Mg", "8g", 0.1816, 0.3462, 0.25], ["Ir", "4c", 0, 0.6794, 0.25], ["Zn", "4a", 0, 0, 0]], "relaxed_in": "r²SCAN", "starting_structure": "a guess, made by putting other elements into another crystal's structure, and relaxing or resizing it with learned potentials"}, "ground_state": {"method": "r²SCAN", "program": "dft", "energy_above_hull_meV_per_atom": 0, "magnetic_order": "none"}, "notes_on_the_results": {"notes": ["By Löwdin's projections in the DFT code, Ir's d orbitals hold 8.74 electrons, and dxy + dx²−y² − (dxz + dyz)/2 − dz² is +0.12, with z along the axis of Vzz. These counts move charge from anions to cations, so they compare only between sites with like neighbours, and to about 0.03 electron. A positive imbalance makes Vzz more positive, but uneven p orbitals, which aren't counted, often outweigh it.", "The gradient at Ir is less sure than the known error says.", "At Mg and Zn, a coarser mesh of k-points may change the gradient by up to a quarter, or by 0.04 × 10²¹ V/m² where it is small."]}, "run_times": {"this_property": ["r²SCAN single point with electric field gradients (8 atoms, 3,042 k-points): 1.9 min on 4 vCPUs (Intel Xeon).", "r²SCAN single point with electric field gradients on a coarser k-mesh as a check (8 atoms, 1,408 k-points): 46 s on 4 vCPUs (Intel Xeon).", "r²SCAN single point (8 atoms, 600 k-points): 32 s on 4 vCPUs (AMD EPYC).", "Together these used 13 vCPU-minutes."]}}